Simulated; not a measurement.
{"formula": "BaMg3(CO3)4", "space_group": "R32", "property": "Raman spectrum", "method": {"name": "harmonic modes at Γ, from force constants, Born charges and Raman tensors by perturbation theory in r²SCAN, with Placzek's formula for a powder's areas at 532 nm and 300 K, off resonance", "program": "The DFT code, with our own scripts for the modes, their symmetries and their areas", "known_error": "In our tests on 40 insulators, half of 110 measured Raman lines were met within 1.4%, and nine in ten within 7%; the line of largest area was the one that is measured strongest in 8 of 10 crystals (whose spectra we took from memory), and no efficiency was set against a measured one."}, "notes": ["Strongest means of largest area. Widths aren't calculated, and a narrow line may stand taller.", "Only a few kinds of bond are examined in naming a mode's motion, so it may also stretch others.", "Stability away from Γ wasn't calculated.", "The remaining notes are on the crystal's structure and ground state.", "The gap in r²SCAN is typically 20 to 30% too narrow, by our tests."], "caution": "Some of these results are doubtful; see the notes after them.", "values": {"lines_allowed_by_symmetry": 26, "strongest_line_cm-1": 1120, "strongest_line_percent_of_area": 31, "strongest_line_efficiency_1e-9_per_cm_per_sr": 32, "total_efficiency_1e-9_per_cm_per_sr": 100, "lines": [{"frequency_cm-1": 75, "symmetry": "E", "area_percent_of_strongest": 40, "kinetic_energy_and_motion": "Ba 49%, O 38%"}, {"frequency_cm-1": 133, "symmetry": "E", "area_percent_of_strongest": 13, "kinetic_energy_and_motion": "O 76%; shifts CO₃ groups"}, {"frequency_cm-1": 151, "symmetry": "A1", "area_percent_of_strongest": "<1", "kinetic_energy_and_motion": "O 68%, Mg 18%; shifts CO₃ groups"}, {"frequency_cm-1": 164, "symmetry": "E", "area_percent_of_strongest": 1, "kinetic_energy_and_motion": "O 76%, Mg 16%"}, {"frequency_cm-1": 220, "symmetry": "E", "area_percent_of_strongest": 41, "kinetic_energy_and_motion": "O 72%, Mg 23%; turns CO₃ groups"}, {"frequency_cm-1": 230, "symmetry": "E", "area_percent_of_strongest": 22, "kinetic_energy_and_motion": "O 66%, Mg 21%"}, {"frequency_cm-1": 261, "symmetry": "E", "area_percent_of_strongest": 21, "kinetic_energy_and_motion": "O 51%, Mg 46%"}, {"frequency_cm-1": 278, "symmetry": "E", "area_percent_of_strongest": 6, "kinetic_energy_and_motion": "O 71%; shifts CO₃ groups"}, {"frequency_cm-1": 287, "symmetry": "A1", "area_percent_of_strongest": 3, "kinetic_energy_and_motion": "O 53%, Mg 47%"}, {"frequency_cm-1": 296, "symmetry": "E", "area_percent_of_strongest": 20, "kinetic_energy_and_motion": "O 68%, Mg 23%; stretches Mg–O"}, {"frequency_cm-1": 320, "symmetry": "E", "area_percent_of_strongest": 3, "kinetic_energy_and_motion": "O 76%, Mg 19%; turns CO₃ groups"}, {"frequency_cm-1": 364, "symmetry": "E", "area_percent_of_strongest": 2, "kinetic_energy_and_motion": "Mg 49%, O 44%; stretches Mg–O"}, {"frequency_cm-1": 390, "symmetry": "E", "area_percent_of_strongest": 6, "kinetic_energy_and_motion": "Mg 52%, O 44%; stretches Mg–O"}, {"frequency_cm-1": 405, "symmetry": "A1", "area_percent_of_strongest": 5, "kinetic_energy_and_motion": "O 60%, Mg 34%; stretches Mg–O"}, {"frequency_cm-1": 687, "symmetry": "E", "area_percent_of_strongest": "<1", "kinetic_energy_and_motion": "O 93%; bends CO₃ groups"}, {"frequency_cm-1": 706, "symmetry": "E", "area_percent_of_strongest": 11, "kinetic_energy_and_motion": "O 92%; bends CO₃ groups"}, {"frequency_cm-1": 707, "symmetry": "A1", "area_percent_of_strongest": "<1", "kinetic_energy_and_motion": "O 93%; bends CO₃ groups"}, {"frequency_cm-1": 733, "symmetry": "E", "area_percent_of_strongest": 4, "kinetic_energy_and_motion": "O 89%; bends CO₃ groups"}, {"frequency_cm-1": 866, "symmetry": "E", "area_percent_of_strongest": 3, "kinetic_energy_and_motion": "C 78%, O 22%; bends CO₃ groups"}, {"frequency_cm-1": 1083, "symmetry": "A1", "area_percent_of_strongest": 9, "kinetic_energy_and_motion": "O 100%; stretches C–O symmetrically"}, {"frequency_cm-1": 1109, "symmetry": "E", "area_percent_of_strongest": "<1", "kinetic_energy_and_motion": "O 96%; stretches C–O symmetrically"}, {"frequency_cm-1": 1120, "symmetry": "A1", "area_percent_of_strongest": 100, "kinetic_energy_and_motion": "O 98%; stretches C–O symmetrically"}, {"frequency_cm-1": 1407, "symmetry": "E", "area_percent_of_strongest": "<1", "kinetic_energy_and_motion": "C 71%, O 29%; stretches C–O antisymmetrically"}, {"frequency_cm-1": 1422, "symmetry": "E", "area_percent_of_strongest": 8, "kinetic_energy_and_motion": "C 72%, O 28%; stretches C–O antisymmetrically"}, {"frequency_cm-1": 1432, "symmetry": "A1", "area_percent_of_strongest": 2, "kinetic_energy_and_motion": "C 71%, O 29%; stretches C–O antisymmetrically"}, {"frequency_cm-1": 1545, "symmetry": "E", "area_percent_of_strongest": "<1", "kinetic_energy_and_motion": "C 72%, O 28%; stretches C–O antisymmetrically"}], "optical_modes_by_where_symmetry_allows_them": {"Raman": "7A1", "infrared": "12A2", "Raman and infrared": "19E"}, "mean_electronic_permittivity": 2.68}, "structure": {"cell": {"a": 9.638, "c": 8.128}, "sites": [["Ba", "3a", 0, 0, 0], ["Mg", "9d", 0.5488, 0, 0], ["C", "3b", 0, 0, 0.5], ["C", "9e", 0.4496, 0, 0.5], ["O", "9e", 0.5854, 0, 0.5], ["O", "9e", 0.8659, 0, 0.5], ["O", "18f", 0.0121, 0.2164, 0.2007]], "relaxed_in": "r²SCAN", "starting_structure": "a calculated one from the Alexandria database"}, "ground_state": {"method": "r²SCAN", "program": "dft", "energy_above_hull_meV_per_atom": 36, "magnetic_order": "none"}, "notes_on_the_results": {"notes": ["In the vibration at 1120 cm⁻¹, with the largest move of an atom taken as 0.1 Å, the first-order changes of length include +0.03 to +0.13 Å for C–O (1.27 to 1.31 Å long, and changing most at 1.31), −0.07 to −0.02 Å for Mg–O (2.02 to 2.15 Å long, and changing most at 2.02) and −0.02 Å for Ba–O (2.60 Å long).", "For the three strongest lines, the sites with at least 15% of the kinetic energy are: O3 (57%) and O1 (37%) in the A1 line at 1120 cm⁻¹; O3 (57%) and Mg (23%) in the E line at 220 cm⁻¹; Ba (49%) and O3 (21%) in the E line at 75 cm⁻¹. An element's sites are numbered in the structure's order.", "The polar mode at 24 cm⁻¹ is so soft that a small error in the forces would move it far.", "Polar modes are given at their transverse frequencies, with only the Raman area that is scattered within about 15 cm⁻¹ of those. Their longitudinal and oblique waves scatter at other frequencies, up to 1631 cm⁻¹, and are left out of the lines, the total and the shares."]}, "run_times": {"this_property": ["r²SCAN DFPT Γ-point phonons, permittivity and Born charges with their ground state (20 atoms, 54 k-points, further k-points of its own for the field's response): 33 s on 16 vCPUs (AMD EPYC).", "r²SCAN DFPT Raman tensors and χ⁽²⁾ with their ground state (20 atoms, 3×3×3 k-mesh, further k-points of its own for the field's response): 30 s on 16 vCPUs (Intel Xeon).", "Together these used 17 vCPU-minutes."]}}